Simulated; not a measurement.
{"formula": "Ba3Pt4In2", "space_group": "C2/m", "property": "relaxed structure and formation energy", "method": {"name": "r²SCAN", "program": "our DFT code", "known_error": "On alloys and other crystals with few anions or none in our tests, it missed measured formation enthalpies by 0.05 eV per atom and volumes by 1.5% on average. Its competing phases and elements may have used any of our builds. Put on one zero, their energies agreed within 0.13 meV per atom in nine of ten, but about one magnetic run in fifty ended in another state."}, "notes": ["A learned potential took the relaxation's first steps, and DFT finished it. No distortion of lower symmetry was looked for, except any that an order of spins or orbitals brings, so the crystal may be unstable against one.", "The values with spin–orbit coupling rest on a further run, with no atom moved. All the others leave it out. In our tests on six compounds, our DFT code and VASP differed by 0.01 eV per atom on average in the coupling's effect on the formation energy.", "The hull is built from a list of measured and predicted phases of these elements, in the same method. Most of those were relaxed by a learned potential and then loosely by DFT, which in a few left the potential's cell as it was.", "In our tests the cohesive energies of 22 transition metals missed by 0.4 eV per atom on average, and a compound carries its elements' errors in proportion.", "The states at the Fermi level are averaged over about 0.1 eV.", "A label such as Ba1 counts that element's sites, in the structure's order.", "The formation energy is relative to bcc Ba, fcc Pt and tetragonal In.", "Our list of phases has no other structure of this formula, so none was compared."], "structure": {"cell": {"a": 12.278, "b": 4.534, "c": 9.229, "beta": 110.67}, "sites": [["Ba", "2a", 0, 0, 0], ["Ba", "4i", 0.3754, 0, 0.2903], ["Pt", "4i", 0.0901, 0, 0.4376], ["Pt", "4i", 0.2834, 0, 0.926], ["In", "4i", 0.3219, 0, 0.6524]], "relaxed_in": "r²SCAN", "before_relaxation": {"source": "a calculated one from the Alexandria database", "space_group": "C2/m", "cell": {"a": 12.286, "b": 4.605, "c": 9.281, "beta": 109.85}, "sites": [["Ba", "2a", 0, 0, 0], ["Ba", "4i", 0.3764, 0, 0.2938], ["Pt", "4i", 0.0905, 0, 0.4365], ["Pt", "4i", 0.2802, 0, 0.9291], ["In", "4i", 0.3214, 0, 0.6553]]}}, "values": {"formation_energy_eV_per_atom": -0.804, "energy_above_hull_meV_per_atom": 55, "cohesive_energy_eV_per_atom": 4.54, "band_gap_eV": 0.0, "states_at_fermi_level_per_eV_per_atom": 0.34, "unenhanced_sommerfeld_coefficient_mJ_per_K2_per_mol_of_atoms": 0.8, "density_g_per_cm3": 9.82, "volume_Å3_per_atom": 26.71, "magnetic_order": "none", "formation_energy_with_spin_orbit_eV_per_atom": -0.757, "band_gap_with_spin_orbit_eV": 0.0, "states_at_fermi_level_with_spin_orbit_per_eV_per_atom": 0.37, "dimensions_of_bonding": 3, "is_polar": false, "nearest_neighbours_Å": {"Pt–In": 2.73, "Ba–Pt": 3.15}, "neighbours": {"Ba1": "8 Pt (4 at 3.38, 2 at 3.77 and 2 at 3.79 Å) and 4 In at 3.91 Å", "Ba2": "7 Pt at 3.15 to 3.38 Å and 4 In (2 at 3.49, 1 at 3.57 and 1 at 3.63 Å)", "Pt1": "3 In (2 at 2.76 and 1 at 2.84 Å), 1 Pt at 2.83 Å and 5 Ba (2 at 3.30, 2 at 3.38 and 1 at 3.79 Å)", "Pt2": "1 In at 2.73 Å, 2 Pt at 2.91 Å and 6 Ba at 3.15 to 3.77 Å", "In": "4 Pt (1 at 2.73, 2 at 2.76 and 1 at 2.84 Å), 6 Ba at 3.49 to 3.91 Å and 2 In at 3.56 Å"}, "shortest_distances_of_other_pairs_Å": {"Ba–Ba": 4.0}, "lowest_mixture_of_other_formulas": [{"formula": "Ba3Pt4In4", "space_group": "Immm", "share_of_atoms": 0.611, "formation_energy_eV_per_atom": -0.833, "structure_is_from": "OQMD"}, {"formula": "Ba2Pt3", "space_group": "Cmce", "share_of_atoms": 0.278, "formation_energy_eV_per_atom": -0.903, "structure_is_from": "OQMD"}, {"formula": "BaPt", "space_group": "P6_3/mmc", "share_of_atoms": 0.111, "formation_energy_eV_per_atom": -0.893, "structure_is_from": "the Materials Project"}], "energy_above_that_mixture_meV_per_atom": 55}, "notes_on_the_results": {"notes": ["No lower state came from starting with parallel spins."]}, "run_times": {"relaxation_and_ground_state": ["The learned potential PET-MAD, first guess at the structure, which DFT may not use (9 atoms): 9 s on 4 vCPUs (Intel Xeon).", "Our DFT code, r²SCAN single point, 2 runs (9 atoms): 12 s (144 k-points, light settings) and 13 s (36 k-points, spin-polarised) on 4 vCPUs (AMD EPYC).", "Our DFT code, r²SCAN single point, 3 runs (9 atoms): from 10 s (144 k-points, spin-polarised, light settings) to 11 s (480 k-points) on 16 vCPUs (AMD EPYC), summing to 31 s.", "Our DFT code, r²SCAN relaxation (9 atoms, 180 k-points, 6 steps): 16 s on 16 vCPUs (AMD EPYC).", "Our DFT code, r²SCAN single point with band energies (9 atoms, 240 k-points, bands at 290 k-points): 20 s on 16 vCPUs (AMD EPYC).", "Our DFT code, r²SCAN single point with density of states (9 atoms, 100 k-points, 800-point k-mesh for the density of states): 18 s on 16 vCPUs (AMD EPYC).", "Our DFT code, r²SCAN+SOC single point with density of states (9 atoms, 100 k-points, 800-point k-mesh for the density of states): 49 s on 16 vCPUs (AMD EPYC).", "Together these used 38 vCPU-minutes."]}}